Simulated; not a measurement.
{"formula": "Pd2HfAl", "space_group": "Fm-3m", "property": "pair of antisites", "of": {"defect": "Al and Pd on each other's sites", "charge": 0}, "method": {"name": "r²SCAN supercell, relaxed in a fixed cell", "program": "dft", "known_error": "It wasn't checked against measurement; in our tests larger cells changed it by up to 0.52 eV, and may change it by more where the two atoms aren't neighbours or leave their sites."}, "notes": ["Two nearby atoms of unlike elements, from among Al, Hf and Pd, were exchanged in a supercell of 64 atoms that repeats every 11.1 Å, and all atoms were relaxed in the fixed cell.", "The values leave out spin–orbit coupling."], "structure": {"cell": {"a": 6.386}, "sites": [["Pd", "8c", 0.25, 0.25, 0.25], ["Hf", "4a", 0, 0, 0], ["Al", "4b", 0.5, 0.5, 0.5]], "relaxed_in": "r²SCAN", "starting_structure": "a calculated one from the Materials Project"}, "values": {"energy_to_exchange_two_nearby_atoms_eV": 1.24}, "ground_state": {"method": "r²SCAN", "program": "dft", "energy_above_hull_meV_per_atom": 0, "magnetic_order": "none"}, "notes_on_the_results": {"notes": ["The cheapest pair is Al–Pd (2.77 Å), whose exchange takes 1.24 eV.", "The mean distance to the atoms that were nearest to each site goes from 2.77 to 2.86 Å with Pd on Al's site (7 Pd and 1 Al, which end at 2.65 to 2.93 Å) and from 2.77 to 2.82 Å with Al on Pd's site (4 Hf, 1 Pd and 3 Al, which end at 2.65 to 2.90 Å).", "One Pd lies 5.3 Å away, about as far as the supercell reaches, yet its bond to one Al, which is 4.5 Å from the defect, goes from 2.77 to 2.88 Å. So the distortion may be that of the defect and its copies together, and a lone one's may differ. A learned potential (PET-OMat) gave DFT its first guesses, and found no other low minimum by pushing the atoms around this pair, leaving aside any in which it goes back. Also relaxed: Al–Hf (3.19 Å), 0.11 eV higher; Hf–Pd (2.77 Å), 0.32 eV higher. Part of that comparison is only on the relaxation's coarser k-points."]}, "run_times": {"this_property": ["The learned potential PET-OMat, relaxations of a supercell with an antisite pair (64 atoms, 3 defect positions): 30 s on 16 vCPUs (AMD EPYC).", "r²SCAN relaxation in a fixed cell, 5 runs (64 atoms, 3×3×3 k-mesh): from 58 s (5 steps) to 2.3 min (spin-polarised, 6 steps) on 16 vCPUs (AMD EPYC), summing to 7.1 min.", "r²SCAN single point, 8 runs (64 atoms): from 54 s (3×3×3 k-mesh, spin-polarised) to 7.1 min (6×6×6 k-mesh, spin-polarised) on 16 vCPUs (AMD EPYC), summing to 19 min.", "r²SCAN single point, 2 runs (4 atoms): 2 s (432 k-points) and 4 s (3,456 k-points) on 4 vCPUs (Intel Xeon 6975P-C).", "Together these used 7.1 vCPU-hours.", "Its runs, timed or not, include those on the perfect crystal."]}}